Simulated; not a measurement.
{"formula": "MgV2O4", "space_group": "I4_1/a", "property": "barrier to an ion's migration", "of": {"ion": "O", "charge": -2, "mechanism": "vacancy", "path": "the easiest"}, "method": {"name": "r²SCAN+U (U = 1 eV on V) in a supercell, on paths from nudged elastic bands in the learned potential PET-OMat", "program": "The DFT code, with UPET 0.3.1 and ASE 3.30 for the paths", "known_error": "For doubly charged ions in magnets we have compared only two barriers with measurements, and r²SCAN+U was within the measured range for Co in CoO, and 0.4 eV above it for Ni in NiO, where half of that came from a saddle that ended in a higher electronic state."}, "notes": ["Those differ slightly, which adds to the error of any difference between the runs, and can by itself fail a check.", "The search ran in the learned potential PET-OMat, in a supercell of 56 atoms that repeats every 8.5 Å, with the crystal's lattice held. The vacancy is made by removing O²⁻, against a uniform background charge.", "The remaining notes are on the crystal's structure and ground state.", "In our tests on oxides, the gap in r²SCAN with a U missed measured ones by 0.5 eV on average, and was about as often too wide as too narrow.", "r²SCAN+U can choose the wrong magnetic order, or give one to a crystal that really has none.", "With a U, an order of the d orbitals can distort a crystal far more than it really does."], "structure": {"origin_choice": 2, "cell": {"a": 5.991, "c": 8.342}, "sites": [["Mg", "4a", 0, 0.25, 0.125], ["V", "8d", 0, 0, 0.5], ["O", "16f", 0.0083, 0.0189, 0.7396]], "relaxed_in": "r²SCAN+U (U = 1 eV on V)", "starting_structure": "a measured one from the Crystallography Open Database"}, "values": {"barrier_eV": null}, "ground_state": {"method": "r²SCAN+U", "program": "dft", "energy_above_hull_meV_per_atom": 0, "magnetic_order": "antiferromagnetic"}, "notes_on_the_results": {"notes": ["No barrier is given, since with the charge of O as a simple ion, the vacancy's supercell has no gap left, so either that isn't its charge or the supercell is too small.", "As the potential relaxes it in this supercell, without DFT, the vacancy is lowest on a single site. It is 0.02 eV higher on a single site. In r²SCAN+U, the plain vacancy is the lowest, and the plain vacancy is 0.19 eV higher.", "Energies are counted from the vacancy's lowest form, and the potential's values, in the same supercell, are in brackets. Those values and all of the potential's other figures below come from structures that the potential relaxed and DFT didn't. The vacancy's hop calculated in r²SCAN+U is one from the plain vacancy to the plain vacancy, of 2.92 Å, with its saddle at 1.05 eV (1.89).", "The potential's own energies, on structures that it relaxed and DFT didn't, give 1.89 eV in this supercell. Taken as they stand, DFT's give a path along c at 1.05 eV. That figure fails a check, so it may be far off, and doesn't count as a value.", "In the supercell the potential has 1.89 eV for the saddle that limits its own easiest path, and on the same structures, with no atom moved, a second potential, MACE-MPA-0, has 1.09 eV.", "The remaining notes are on the crystal's structure and ground state.", "The crystal's relaxation began in space group Fd-3m with 14 atoms in the primitive cell, and didn't keep that symmetry."]}, "run_times": {"this_property": ["The learned potential PET-OMat, relaxations and nudged elastic bands for a vacancy's hops, then single points of the smaller cell in MACE-MPA-0 (55 atoms, at least 9 paths, minima and saddles relaxed again with 279 atoms): 7.4 min on 16 vCPUs (AMD EPYC).", "The learned potential PET-OMat, finite-difference Hessian to precondition DFT's steps, 3 runs (55 atoms): 34 to 41 s each on 4 vCPUs (Intel Xeon), summing to 1.9 min.", "r²SCAN+U single point, 12 runs (55 atoms, 1 k-point, spin-polarised, charged cell): 50 to 99 s each on 4 vCPUs (AMD EPYC), summing to 13 min.", "r²SCAN+U single point (55 atoms, 1 k-point, spin-polarised, charged cell): 3.3 min on 4 vCPUs (AMD EPYC).", "Together these used 3.2 vCPU-hours."]}}